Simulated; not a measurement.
{"formula": "Ni3AuSi6", "space_group": "R-3m", "property": "Bader charges", "method": {"name": "r²SCAN, with Bader's analysis of the density", "program": "our DFT code", "known_error": "In our tests on over 100 crystals, our DFT code's and VASP's mean charges of an element differed by 0.01 e in the median, and by about 0.3 e at most, in perchlorates, where our DFT code's match a calculation with all the electrons."}, "notes": ["Sites are numbered by element in the order of the structure's list, and are given only where an element's atoms differ by 0.05 e or more.", "A Bader charge is not an oxidation state: in a salt it's usually smaller, and in an alloy it also counts how the atoms share the space.", "Our own script averages the atoms' charges, and gives any maximum of the density on a bond between two like atoms of a non-metal or metalloid to those atoms.", "Electrons between the atoms, as in an electride, count as an atom's unless the density has a maximum there.", "The values leave out spin–orbit coupling."], "structure": {"cell": {"a": 3.749, "c": 33.657}, "sites": [["Ni", "3a", 0, 0, 0], ["Ni", "6c", 0, 0, 0.4245], ["Au", "3b", 0, 0, 0.5], ["Si", "6c", 0, 0, 0.0697], ["Si", "6c", 0, 0, 0.2142], ["Si", "6c", 0, 0, 0.3574]], "relaxed_in": "r²SCAN", "starting_structure": "a calculated one from the Materials Project"}, "values": {"mean_charges_e": {"Ni": -0.98, "Au": -0.58, "Si": 0.58}, "charges_of_unlike_sites_e": {"Ni1": -1.12, "Ni2": -0.91, "Si1": 0.57, "Si2": 0.57, "Si3": 0.62}, "mean_basin_volumes_Å3": {"Ni": 13.1, "Au": 21.4, "Si": 12.7}}, "ground_state": {"method": "r²SCAN", "program": "our DFT code", "energy_above_hull_meV_per_atom": 0, "magnetic_order": "none"}, "run_times": {"this_property": ["Our DFT code, r²SCAN single point with Bader charges (10 atoms, 784 k-points): 68 s on 4 vCPUs (AMD EPYC)."]}}